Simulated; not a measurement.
{"formula": "RuSn6Bi2", "space_group": "P-62m", "property": "electric field gradients and quadrupole couplings", "method": {"name": "r²SCAN+rVV10", "program": "dft", "known_error": "In our tests on 74 crystals, 83 quadrupole couplings of various elements lay typically 10% from the measured ones, and within 25% four times in five, though small ones can be far off."}, "notes": ["The gradients are for atoms at rest. Vzz is the tensor's principal value of largest size. A coupling is the size of eQVzz/h, for the isotope's tabulated quadrupole moment Q (Stone, IAEA, INDC(NDS)-0833, 2021, and for Bi arXiv:2503.19488). A site's number counts its element's sites in the structure's order. The gradients are calculated with harder PAW data than usual, which can change the gradients at elements other than Bi by about a tenth.", "Spin–orbit coupling is left out, which can move the gradients at and beside Sn and Bi. In our tests it moved some heavy elements' by next to nothing, and Bi's in Bi₂Se₃ by over half."], "caution": "Some of these results are doubtful; see the notes after them.", "structure": {"cell": {"a": 8.112, "c": 4.158}, "sites": [["Ru", "1a", 0, 0, 0], ["Sn", "3f", 0.3468, 0, 0], ["Sn", "3g", 0.7706, 0, 0.5], ["Bi", "2d", "1/3", "2/3", 0.5]], "relaxed_in": "r²SCAN+rVV10", "starting_structure": "a calculated one from the Alexandria database"}, "values": {"sites": {"Ru": {"Vzz_1e21_V_per_m2": -0.51, "asymmetry": 0.0, "isotope": "101Ru", "quadrupole_coupling_size_MHz": 5.65, "highest_NQR_line_MHz": 1.69}, "Sn1": {"Vzz_1e21_V_per_m2": -18.6, "asymmetry": 0.43}, "Sn2": {"Vzz_1e21_V_per_m2": 16.8, "asymmetry": 0.44}, "Bi": {"Vzz_1e21_V_per_m2": -24.3, "asymmetry": 0.0, "Vzz_axis": "along c", "isotope": "209Bi", "quadrupole_coupling_size_MHz": 248, "highest_NQR_line_MHz": 41.4}}}, "ground_state": {"method": "r²SCAN+rVV10", "program": "dft", "energy_above_hull_meV_per_atom": 119, "magnetic_order": "none"}, "notes_on_the_results": {"notes": ["By Löwdin's projections, Bi's p orbital along the axis of Vzz holds 1.08 electrons, and the two across it 0.97 each on average. These counts move charge from anions to cations, so they compare only between sites with like neighbours, and to about 0.03 electron. In our tests an imbalance of under 0.2 electron followed the gradient poorly.", "At Ru, Sn1 and Sn2, a coarser mesh of k-points may change the gradient by up to a quarter, or by 0.04 × 10²¹ V/m² where it is small."]}, "run_times": {"this_property": ["r²SCAN+rVV10 single point with electric field gradients, 2 runs (9 atoms, 800 eV cutoff): 32 s (960 k-points) and 41 s (2,000 k-points) on 16 vCPUs (AMD EPYC).", "r²SCAN+rVV10 single point (9 atoms, 432 k-points): 47 s on 4 vCPUs (Intel Xeon).", "Together these used 23 vCPU-minutes."]}}